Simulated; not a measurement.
{"material": "amorphous SiO₂/largely crystalline HfO₂ with an oxide layer of 50% Nb and 50% Sn", "family": "dipole layers between amorphous silica and largely crystalline hafnia", "design": {"dopant": "Sn", "codopant": "Nb", "share": 50}, "added_cations_1e14_per_cm2": {"Nb": 3.63, "Sn": 3.63}, "method": "Learned potentials made this structure. NEP89 quenched the two films, and PET-MAD relaxed them, and then, with every mass set to 25 u, melted the middle of the stack at 5000 K, held it at 3200 K for 4.5 ps, cooled it to 1400 K in 9 ps and then to 100 K, and relaxed it. r²SCAN at 500 eV (PAW, Γ point, dipole correction) then relaxed it for up to 12 steps, towards 0.12 eV/Å. Atoms tagged 0 stayed where the potentials put them, and those tagged 2 moved as one body. The undoped stacks' and crystalline oxides' values were calculated beforehand in the DFT code, with the same PAW files. A threshold shift is the vacuum step of a blank, which is the same stack with a layer of HfO₂, less this stack's.", "check_against_measurements": "This method missed its check: for six elements, differences between mean shifts were 0.32 V off, where 0.25 was allowed and predicting no change gives 0.44. That supports a large change's direction, and not its size. The other quantities are unchecked. No measured shift was compared for Nb. No measured shift was compared for Sn.", "limits": "There is no silicon channel, gate metal or fixed charge, and the layer was put at the interface by hand. The potentials have no explicit long-range electrostatics. PET-MAD's energies favour large dipoles more than r²SCAN's do, so it probably exaggerates differences between layers. The slab's free faces can set its gap. The melt's height is fixed by an assumed volume for each oxide, which the added thickness mostly repeats.", "note": "This is one small glass. Its step scatters from glass to glass by 0.6 to 1.2 V, depending on the layer, so only the mean of many is a prediction. A state's shares are as the DFT code divides it among the atoms, and another division would give other shares.", "zero_of_the_shifts": "The blank only adds HfO₂ to HfO₂, which should shift nothing, yet its vacuum step lies 0.26 ± 0.05 V from that of the stack with no layer, for an unknown cause. So the zero of these shifts is unsure by about that much, and those from the blank were mostly more negative than the measured ones. This layer's mean shift is negative from the blank and positive from the stack with no layer, so the calculation doesn't show which way it moves a threshold.", "threshold_shift_of_all_cells_V": {"mean": -0.095, "standard_error": 0.073, "cells": 119, "mean_from_the_stack_with_no_layer": 0.182}, "r2SCAN": {"vacuum_step_hafnia_less_silica_eV": -0.724, "slab_gap_eV": 2.294, "highest_filled_state_shares": {"O": 0.96, "Si": 0.0, "Hf": 0.04, "Sn": 0.0, "Nb": 0.0}, "lowest_empty_state_shares": {"O": 0.49, "Si": 0.0, "Hf": 0.03, "Sn": 0.38, "Nb": 0.11}, "threshold_shift_V": -0.86, "largest_force_left_eV_per_angstrom": 0.105, "dopants": {"Nb": {"effective_coordination_number": 4.65, "oxygen_bond_angstrom": 1.925, "share_of_its_oxygens_on_Si": 0.15, "share_of_its_oxygens_on_Hf": 0.55}, "Sn": {"effective_coordination_number": 4.86, "oxygen_bond_angstrom": 2.022, "share_of_its_oxygens_on_Si": 0.07, "share_of_its_oxygens_on_Hf": 0.47}}, "Si_O_Si_bridges": 46, "oxygens_on_one_Si": 4, "O_O_bonds": 0}, "structure_from_the_learned_potentials": {"cell_angstrom": [10.5, 10.5, 30.0], "elements": "O O Si O O O O Si O O O Si O O O Si O Si Si O O O O O O O Si O Si Si O O O Si O O Si O Si O Si O O O O Si O O Si O Si O O O O Si O O Si O O Si Si O O Si Si O Si Si O O O Hf O Hf O Hf Hf Hf Hf Hf O O O O O Hf O O O O O O O Hf O Hf O Hf O Hf O O Hf O Hf O Hf O O O Hf O O O O Hf O O O O O Hf O Hf Hf O O O Hf O Hf O O O O Hf O Hf O O O O O Sn O O O O O O Nb O O Sn Nb O O Sn O O Nb O O O Nb Sn O O", "tags": "01110110011110011111010011011001010100000110011000001100011110110000110111122212122222121112121122212221112212111122212212121121121111112222212111111111111111111111111111", "positions_angstrom": [[8.967, 6.445, 8.502], [9.949, 0.13, 13.359], [1.413, 3.522, 12.353], [4.863, 6.775, 10.128], [9.405, 0.626, 8.388], [8.712, 6.228, 12.74], [9.234, 4.812, 10.586], [9.169, 3.607, 6.633], [5.308, 5.463, 5.674], [1.976, 4.473, 19.163], [8.052, 8.848, 12.593], [7.73, 7.358, 12.115], [4.017, 8.89, 12.643], [7.286, 8.563, 8.265], [1.901, 3.538, 7.915], [0.579, 0.524, 12.311], [8.411, 0.368, 10.863], [2.058, 4.356, 9.318], [9.584, 10.446, 9.841], [2.976, 9.543, 10.151], [4.008, 9.13, 7.754], [3.661, 4.653, 9.411], [6.119, 5.39, 8.107], [0.86, 5.498, 9.175], [6.086, 10.206, 11.334], [7.475, 0.675, 13.475], [3.455, 10.267, 8.75], [7.98, 3.631, 12.506], [3.189, 9.946, 11.727], [6.698, 5.622, 6.555], [3.082, 10.198, 5.592], [0.376, 0.408, 10.684], [2.336, 0.606, 7.926], [7.52, 10.316, 12.095], [7.866, 4.524, 6.208], [0.985, 2.028, 12.647], [9.377, 0.523, 6.761], [7.292, 7.122, 6.199], [1.704, 3.716, 6.312], [3.676, 7.601, 5.459], [1.979, 0.696, 6.331], [1.821, 10.031, 12.568], [6.204, 7.053, 12.534], [3.804, 6.419, 7.639], [4.608, 0.813, 9.273], [4.165, 4.316, 13.52], [4.699, 4.527, 15.043], [8.884, 2.026, 6.308], [8.414, 7.812, 9.176], [9.402, 3.874, 8.218], [4.685, 5.792, 8.83], [0.396, 0.261, 6.183], [1.761, 3.662, 10.766], [2.63, 3.817, 13.396], [2.661, 4.949, 5.749], [9.754, 5.168, 9.123], [0.123, 4.007, 5.95], [0.117, 4.439, 12.765], [6.47, 3.468, 11.877], [4.116, 5.634, 12.557], [7.715, 7.314, 10.519], [7.172, 8.71, 6.631], [9.138, 4.754, 12.182], [6.22, 2.251, 10.844], [8.358, 9.813, 6.262], [4.127, 9.036, 6.138], [3.829, 6.07, 6.056], [2.122, 2.226, 5.755], [5.286, 6.142, 11.564], [5.228, 0.973, 10.768], [5.762, 9.239, 5.966], [9.607, 8.838, 9.553], [1.446, 10.031, 18.504], [7.324, 2.076, 18.15], [0.272, 1.625, 20.822], [3.836, 9.377, 23.006], [0.334, 5.496, 24.486], [2.083, 1.541, 24.11], [4.017, 7.215, 18.039], [7.331, 4.133, 23.016], [5.705, 5.25, 20.223], [2.084, 6.793, 24.114], [9.074, 5.543, 22.535], [7.336, 7.941, 24.541], [9.072, 0.293, 22.523], [0.334, 7.939, 24.537], [2.999, 6.038, 16.756], [0.333, 4.13, 23.012], [9.084, 9.594, 19.038], [8.201, 1.395, 16.266], [7.122, 9.567, 20.843], [5.586, 8.263, 22.726], [7.438, 4.391, 20.893], [2.082, 5.542, 22.531], [8.914, 7.042, 18.472], [0.277, 8.355, 19.162], [7.331, 2.688, 24.539], [7.333, 9.379, 23.007], [9.08, 3.017, 22.723], [9.005, 5.707, 20.439], [9.083, 8.263, 22.722], [0.332, 9.378, 23.008], [7.328, 0.246, 24.481], [1.86, 1.972, 18.976], [7.38, 8.516, 19.149], [0.491, 9.574, 20.842], [9.079, 1.542, 24.109], [5.582, 3.016, 22.725], [2.157, 0.428, 20.369], [5.585, 5.545, 22.533], [3.78, 1.767, 20.935], [7.139, 6.807, 20.227], [0.301, 3.116, 19.432], [8.266, 9.116, 15.53], [3.835, 0.243, 24.48], [2.085, 3.014, 22.72], [0.334, 2.686, 24.532], [9.064, 0.609, 20.428], [5.581, 0.294, 22.521], [3.834, 7.938, 24.537], [9.468, 4.622, 18.766], [2.084, 8.263, 22.722], [9.266, 1.927, 18.754], [5.585, 6.792, 24.119], [1.942, 8.349, 15.104], [3.551, 3.014, 19.316], [5.581, 1.539, 24.11], [0.145, 4.364, 20.983], [3.882, 4.417, 20.864], [0.325, 0.246, 24.479], [5.387, 0.528, 20.41], [6.428, 0.074, 18.362], [2.211, 5.955, 20.427], [3.562, 3.382, 17.262], [2.062, 7.344, 18.898], [3.036, 0.21, 15.589], [7.33, 5.496, 24.497], [9.082, 6.794, 24.119], [3.83, 2.686, 24.539], [3.834, 4.13, 23.013], [2.08, 0.291, 22.527], [5.298, 3.287, 12.978], [3.833, 5.496, 24.488], [4.169, 6.735, 20.029], [7.66, 6.456, 15.962], [4.777, 0.268, 17.022], [5.324, 5.522, 18.042], [4.079, 0.942, 18.751], [0.144, 0.29, 15.905], [10.34, 5.438, 16.135], [6.183, 4.857, 11.099], [3.902, 0.932, 11.726], [8.753, 0.295, 14.944], [7.265, 1.559, 20.243], [3.613, 9.032, 17.287], [3.835, 8.954, 14.593], [5.163, 3.993, 16.805], [5.571, 9.887, 15.375], [0.226, 6.866, 20.545], [6.564, 8.103, 15.779], [3.83, 9.678, 20.823], [5.734, 2.108, 16.655], [1.54, 9.882, 16.591], [6.045, 8.032, 17.744], [0.391, 8.258, 17.033], [7.515, 4.019, 17.138], [8.73, 5.504, 17.128], [1.331, 6.735, 16.192], [4.862, 7.348, 15.167], [5.647, 3.301, 19.023]]}, "structure_after_r2SCAN": {"cell_angstrom": [10.5, 10.5, 30.0], "elements": "O O Si O O O O Si O O O Si O O O Si O Si Si O O O O O O O Si O Si Si O O O Si O O Si O Si O Si O O O O Si O O Si O Si O O O O Si O O Si O O Si Si O O Si Si O Si Si O O O Hf O Hf O Hf Hf Hf Hf Hf O O O O O Hf O O O O O O O Hf O Hf O Hf O Hf O O Hf O Hf O Hf O O O Hf O O O O Hf O O O O O Hf O Hf Hf O O O Hf O Hf O O O O Hf O Hf O O O O O Sn O O O O O O Nb O O Sn Nb O O Sn O O Nb O O O Nb Sn O O", "tags": "01110110011110011111010011011001010100000110011000001100011110110000110111122212122222121112121122212221112212111122212212121121121111112222212111111111111111111111111111", "positions_angstrom": [[8.967, 6.445, 8.502], [9.733, 0.135, 13.356], [1.316, 3.484, 12.301], [4.863, 6.8, 10.105], [9.405, 0.626, 8.388], [8.672, 6.232, 12.73], [9.192, 4.812, 10.57], [9.169, 3.607, 6.633], [5.308, 5.463, 5.674], [1.273, 4.155, 18.948], [8.012, 8.854, 12.527], [7.689, 7.356, 12.098], [3.764, 8.741, 12.493], [7.286, 8.563, 8.265], [1.901, 3.538, 7.915], [0.409, 0.522, 12.374], [8.269, 0.346, 10.764], [2.044, 4.346, 9.318], [9.523, 10.447, 9.838], [2.844, 9.564, 10.09], [4.008, 9.13, 7.754], [3.641, 4.672, 9.433], [6.119, 5.39, 8.107], [0.86, 5.498, 9.175], [5.968, 10.114, 11.276], [7.234, 0.663, 13.356], [3.455, 10.267, 8.75], [7.928, 3.631, 12.491], [3.028, 9.918, 11.667], [6.698, 5.622, 6.555], [3.082, 10.198, 5.592], [0.257, 0.435, 10.736], [2.336, 0.606, 7.926], [7.408, 10.284, 12.009], [7.866, 4.524, 6.208], [0.858, 2.02, 12.68], [9.377, 0.523, 6.761], [7.292, 7.122, 6.199], [1.704, 3.716, 6.312], [3.676, 7.601, 5.459], [1.979, 0.696, 6.331], [1.685, 10.031, 12.577], [6.161, 7.051, 12.546], [3.804, 6.419, 7.639], [4.608, 0.813, 9.273], [4.042, 4.346, 13.454], [4.404, 4.522, 15.013], [8.884, 2.026, 6.308], [8.414, 7.812, 9.176], [9.402, 3.874, 8.218], [4.685, 5.792, 8.83], [0.396, 0.261, 6.183], [1.687, 3.586, 10.717], [2.54, 3.802, 13.298], [2.661, 4.949, 5.749], [9.754, 5.168, 9.123], [0.123, 4.007, 5.95], [0.064, 4.455, 12.731], [6.406, 3.471, 11.896], [4.027, 5.643, 12.469], [7.683, 7.298, 10.503], [7.172, 8.71, 6.631], [9.078, 4.754, 12.163], [6.126, 2.216, 10.918], [8.358, 9.813, 6.262], [4.127, 9.036, 6.138], [3.829, 6.07, 6.056], [2.122, 2.226, 5.755], [5.241, 6.156, 11.545], [5.148, 0.933, 10.796], [5.762, 9.239, 5.966], [9.597, 8.836, 9.571], [0.807, 9.674, 18.385], [6.645, 1.79, 18.034], [-0.406, 1.302, 20.635], [3.112, 9.034, 22.804], [-0.389, 5.153, 24.284], [1.359, 1.197, 23.907], [3.34, 6.939, 17.863], [6.608, 3.79, 22.814], [5.004, 4.958, 20.064], [1.361, 6.45, 23.912], [8.35, 5.2, 22.332], [6.612, 7.598, 24.338], [8.348, -0.051, 22.32], [-0.39, 7.596, 24.334], [2.343, 5.822, 16.52], [-0.39, 3.787, 22.809], [8.406, 9.265, 18.835], [7.642, 1.167, 16.143], [6.402, 9.225, 20.632], [4.863, 7.92, 22.523], [6.74, 4.069, 20.684], [1.359, 5.199, 22.328], [8.255, 6.738, 18.249], [-0.4, 8.014, 18.97], [6.608, 2.345, 24.336], [6.61, 9.036, 22.804], [8.357, 2.674, 22.52], [8.315, 5.37, 20.24], [8.359, 7.92, 22.52], [-0.391, 9.035, 22.805], [6.604, -0.097, 24.278], [1.174, 1.642, 18.767], [6.705, 8.204, 18.936], [-0.258, 9.248, 20.651], [8.356, 1.199, 23.906], [4.858, 2.673, 22.522], [1.447, 0.122, 20.201], [4.861, 5.202, 22.33], [3.078, 1.452, 20.717], [6.471, 6.486, 20.007], [-0.385, 2.791, 19.229], [7.658, 8.932, 15.341], [3.112, -0.1, 24.277], [1.362, 2.67, 22.517], [-0.39, 2.343, 24.329], [8.397, 0.269, 20.242], [4.857, -0.05, 22.318], [3.11, 7.594, 24.334], [8.824, 4.324, 18.536], [1.36, 7.92, 22.52], [8.573, 1.603, 18.602], [4.862, 6.449, 23.916], [1.334, 8.103, 14.849], [2.854, 2.705, 19.079], [4.858, 1.196, 23.907], [-0.572, 4.021, 20.778], [3.164, 4.097, 20.651], [-0.398, -0.098, 24.276], [4.682, 0.197, 20.219], [5.78, -0.218, 18.167], [1.521, 5.623, 20.226], [2.951, 3.14, 17.041], [1.386, 7.018, 18.718], [2.437, -0.052, 15.429], [6.607, 5.153, 24.294], [8.359, 6.45, 23.916], [3.107, 2.342, 24.336], [3.11, 3.786, 22.811], [1.357, -0.053, 22.324], [5.244, 3.35, 13.007], [3.11, 5.152, 24.286], [3.471, 6.442, 19.862], [7.059, 6.236, 15.76], [4.168, 0.019, 16.81], [4.665, 5.279, 17.922], [3.44, 0.672, 18.525], [-0.386, 0.093, 15.915], [9.705, 5.161, 15.895], [6.136, 4.857, 11.095], [3.802, 0.87, 11.723], [8.338, 0.108, 14.889], [6.566, 1.233, 20.083], [2.962, 8.776, 17.126], [3.228, 8.76, 14.388], [4.605, 3.74, 16.708], [4.973, 9.669, 15.174], [-0.473, 6.537, 20.35], [5.957, 7.88, 15.55], [3.117, 9.362, 20.613], [5.132, 1.834, 16.488], [0.982, 9.567, 16.491], [5.387, 7.761, 17.506], [-0.196, 7.958, 16.806], [6.839, 3.77, 16.982], [8.089, 5.228, 16.914], [0.687, 6.455, 15.849], [4.242, 7.152, 14.941], [4.973, 3.026, 18.84]]}, "run_times": ["melt and quench of 2 cells with the learned potential PET-MAD, 64 runs (170 atoms): 2,131 to 8,545 s each on 4 vCPUs (AMD EPYC, Intel Xeon).", "r²SCAN relaxation, 128 runs (170 atoms): 104 to 881 s each on 16 vCPUs (AMD EPYC, Intel Xeon).", "HSE06 single point, 3 runs (170 atoms): 659 to 1,040 s each on 16 vCPUs (AMD EPYC, Intel Xeon)."]}